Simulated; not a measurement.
{"formula": "Zr8Mn", "space_group": "I4/mmm", "property": "orbital make-up of the electronic states", "method": {"name": "r²SCAN, with Löwdin's projections of the states", "program": "our DFT code", "known_error": "In our tests on 61 crystals, our DFT code and VASP agreed within 0.05 eV on a centre and 1 point on a share nine times in ten, but another choice of orbitals often changes a share by 10 to 60% of itself, and typically moves a centre by 0.1 eV, or by 0.3 for an early metal's d and 0.7 for a metal's p."}, "notes": ["Our DFT code projects the states on free atoms' orbitals, made orthogonal by Löwdin's method, and our own script averages over energy, so counts and shares are approximate.", "A shell's centre is the mean energy of the middle 80% of its filled states, over all its element's atoms, and its marks are the means around their 10% and 90% points. Its count includes its share of the bonds, so a formally empty shell has one too.", "Energies are from the Fermi level, and states are counted down to −12 eV, or −17 for Zr 4d. A shell may have gaps between its marks, so its centre is a mean and needn't be a level. Weight in a distant band can pull a mark far out, and the centre too.", "Densities of states are of both spins, and are converged to about 5%, except beside narrow peaks and in dips. Those at the Fermi level are averaged over about 0.1 eV, so beside a steep edge they take in its tail.", "The rest of the states lies in shells that aren't named, such as most elements' outer s, or in no orbital, as between the atoms. Most metals' empty p shells aren't projected on, so their neighbours' counts and shares take in part of that weight.", "The remaining notes are on the crystal's structure and ground state.", "r²SCAN can give a metal moments that are too large, or that the real one lacks, and can choose the wrong order."], "structure": {"cell": {"a": 9.555, "c": 4.439}, "sites": [["Zr", "8h", 0.336, 0.336, 0], ["Zr", "8i", 0.3319, 0, 0], ["Mn", "2a", 0, 0, 0]], "relaxed_in": "r²SCAN", "starting_structure": "a calculated one from the Alexandria database"}, "values": {"filled_shells": {"Zr 4d": {"electrons_per_atom": 3.1, "centre_eV": -1.37, "lower_mark_eV": -2.8, "upper_mark_eV": -0.3}, "Mn 3d": {"electrons_per_atom": 5.4, "centre_eV": -3.18, "lower_mark_eV": -3.6, "upper_mark_eV": -1.3}}, "states_at_the_fermi_level_per_eV_per_atom": 1.27, "mean_states_per_eV_per_atom_in_ranges_from_the_fermi_level": {"−1.5 to 0 eV": 1.18, "−0.3 to 0 eV": 1.27, "0 to 0.3 eV": 1.15, "0 to 1.5 eV": 1.26}, "shares_at_the_fermi_level_percent": {"Zr 4d": 80, "Mn 3d": 3, "the rest": 17}, "states_at_the_fermi_level_per_eV_per_atom_of_its_element": {"Zr 4d": 1.15, "Mn 3d": 0.37}}, "ground_state": {"method": "r²SCAN", "program": "our DFT code", "energy_above_hull_meV_per_atom": 92, "magnetic_order": "ferromagnetic"}, "notes_on_the_results": {"notes": ["Within 1.5 eV of the Fermi level the density of states, per eV and atom and averaged over about 0.1 eV, is highest (1.38) at −0.75 eV. Within 1.5 eV of the Fermi level it is lowest (0.88) at −1.25 eV."]}, "run_times": {"this_property": ["Our DFT code, r²SCAN single point with density of states, 2 runs (9 atoms, 16×16×16 k-mesh for the density of states, spin-polarised): 1.9 min (9×9×9 k-mesh) and 3.1 min (13×13×13 k-mesh) on 16 vCPUs (Intel Xeon)."]}}